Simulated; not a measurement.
{"property": "energy of a planar fault", "host": "SiC", "host_structure": "6H", "fault": "single Shockley stacking fault (2,4) on (0 0 0 1)", "series": ["The single Shockley stacking fault (2,4) on (0 0 0 1) in 6H crystals", "Planar faults in 6H-SiC"], "definition": "The energy is the excess over the perfect crystal, for each unit of the fault's area. The fault's numbers are Zhdanov's, counted towards the Si face.", "method": "r²SCAN, with plane waves and PAW, in a periodic cell of 36 atoms with no vacuum, and one fault in its 45 Å. The stacking defines the structure, so none was searched for. The atoms and the cell relaxed along the normal, keeping the threefold symmetry. The plane waves faded out smoothly about a cutoff of 390 eV, with Gaussian smearing of 0.01 eV, and energies are taken to zero width. It was relaxed on 9×9×1 k-points, and its energy is on 15×15×1. The DFT code's search for lower electronic states ran on each final structure, and included magnetic ones. HSE06, PBEsol and LDA repeated it as single points on r²SCAN's structures, at 390, 390 and 390 eV. The structures were scaled by 1.000 for PBEsol and 0.994 for LDA, which brings the pure host to that functional's own volume. HSE06 took the coarser mesh, and its energies add r²SCAN's change from that to the finer one. TASK gave band edges alone. There is no spin–orbit coupling, and no vibration or temperature. Neighbours are listed out to 2.30 Å, or to 1.22 times the nearest one's distance if that is more.", "known_errors": "Against measured intrinsic, I2 and single Shockley faults in 20 semiconductors, the median error was 10% (6 mJ/m²) in r²SCAN, 11% in HSE06, 18% in PBEsol and 29% in LDA. r²SCAN missed by a factor of 1.7 to 4.6 in ZnO, where it was low, and in GaN, InN, BeO, ZnS and ZnSe, where it was high. Other stackings' energies weren't checked. Cells half as long again moved 14 faults' energies by 1.2 mJ/m² (0.5%) on average, and at most by 9 (2.5%).", "fault_energy_mJ_per_m2": {"r2SCAN": 2.3, "HSE06": 2.0, "PBEsol": 3.0, "LDA": 3.0}, "agreement": "A method is within 2 of zero, so the sign is unsure. They span 1, or 39% of their mean size.", "band_edges": {"about": "These are one-electron levels of the repeated cell, with no exciton. Each shift is from the perfect crystal's edge, aligned by the atoms' potentials midway between faults, and a narrowing over the gap means that the bands overlap. r²SCAN looked for the edges at the crystal's valleys and along lines of the plane's zone, and the other functionals took its best k-points, which are in the cell's first two reciprocal vectors. A share is a level's within 10 Å of a fault's middle, where 44% of the atoms lie. A level that the fault binds weakly or repels depends on the faults' spacing, and on the field that their steps of potential leave between them. A shift away from the gap comes from the repetition, and a lone fault has none. Against 12 measured falls of an exciton's energy at stacking faults, HSE06's narrowing had a median error of 23% (0.03 eV). It was within 15% for six of seven faults in 4H-SiC and 78% too large for the (4,1) fault, and 31 to 52% too small in GaN, ZnO and GaAs. Other boundaries' levels weren't checked. Cells half as long again moved five narrowings by 0.02 eV (14%) on average, and more than doubled 3C-SiC's, which is polar.", "HSE06": {"perfect_gap_eV": 2.913, "narrowing_eV": 0.173, "last_filled_level": {"shift_eV": 0.011, "share_near_a_fault": 0.67, "k_in_the_plane": [0.0, 0.0]}, "first_empty_level": {"shift_eV": -0.162, "share_near_a_fault": 0.92, "k_in_the_plane": [0.5, 0.0]}}, "r2SCAN": {"perfect_gap_eV": 2.395, "narrowing_eV": 0.169, "last_filled_level": {"shift_eV": 0.011, "share_near_a_fault": 0.68, "k_in_the_plane": [0.0, 0.0]}, "first_empty_level": {"shift_eV": -0.158, "share_near_a_fault": 0.92, "k_in_the_plane": [0.5, 0.0]}}, "TASK": {"perfect_gap_eV": 2.718, "narrowing_eV": 0.176, "last_filled_level": {"shift_eV": 0.013, "share_near_a_fault": 0.7, "k_in_the_plane": [0.0, 0.0]}, "first_empty_level": {"shift_eV": -0.162, "share_near_a_fault": 0.92, "k_in_the_plane": [0.5, 0.0]}}, "agreement_on_the_narrowing": "The methods agree on the sign. They span 0.007, or 4% of their mean size."}, "rise_in_an_electron's_potential_energy_across_the_fault_towards_the_cation_face_eV": {"r2SCAN": 0.0, "HSE06": 0.0, "PBEsol": 0.0, "LDA": 0.0}, "at_the_fault_r2SCAN": {"energy_for_each_cell_of_the_plane_meV": 1.2, "area_of_that_cell_ang2": 8.21, "on_the_coarser_mesh_mJ_per_m2": 2.3, "expansion_along_the_normal_ang": 0.0, "layers_by_cubic_or_hexagonal_stacking": "hcchcchchccchcchcc", "nearest_inequivalent_atoms": [{"element": "C", "height_ang": -4.09, "stacking": "cubic", "neighbours_ang": "4 Si at 1.886", "bader_charge_e": -2.89}, {"element": "Si", "height_ang": -3.46, "stacking": "hexagonal", "neighbours_ang": "3 C at 1.886, 1 C at 1.894", "bader_charge_e": 2.88}, {"element": "C", "height_ang": -1.57, "stacking": "hexagonal", "neighbours_ang": "3 Si at 1.884, 1 Si at 1.894", "bader_charge_e": -2.89}, {"element": "Si", "height_ang": -0.94, "stacking": "cubic", "neighbours_ang": "4 C at 1.885", "bader_charge_e": 2.9}, {"element": "C", "height_ang": 0.94, "stacking": "cubic", "neighbours_ang": "4 Si at 1.886", "bader_charge_e": -2.89}, {"element": "Si", "height_ang": 1.57, "stacking": "cubic", "neighbours_ang": "4 C at 1.886", "bader_charge_e": 2.89}, {"element": "C", "height_ang": 3.46, "stacking": "cubic", "neighbours_ang": "4 Si at 1.886", "bader_charge_e": -2.89}, {"element": "Si", "height_ang": 4.09, "stacking": "cubic", "neighbours_ang": "4 C at 1.886", "bader_charge_e": 2.89}]}, "perfect_crystal_r2SCAN": {"space_group": "P6_3mc (186)", "unstrained_cell_to_which_the_indices_refer": {"a_ang": 3.079, "b_ang": 3.079, "c_ang": 15.107, "alpha": 90.0, "beta": 90.0, "gamma": 120.0}, "bulk_modulus_at_fixed_shape_and_sites_GPa": 227, "unstrained_gap_eV": 2.4, "atoms": [{"element": "C", "neighbours_ang": "3 Si at 1.884, 1 Si at 1.894", "bader_charge_e": -2.89}, {"element": "Si", "neighbours_ang": "4 C at 1.885", "bader_charge_e": 2.9}, {"element": "C", "neighbours_ang": "4 Si at 1.886", "bader_charge_e": -2.89}, {"element": "Si", "neighbours_ang": "3 C at 1.886, 1 C at 1.894", "bader_charge_e": 2.88}]}, "structure_r2SCAN": {"space_group": "R3m (160)", "cell_ang": [[3.079, 0.0, 0.0], [1.539, 2.666, 0.0], [-1.539, 0.889, 45.321]], "atoms_ang": ["Si 0.000 0.000 0.000", "C 1.539 2.666 1.894", "Si 1.539 0.889 2.519", "C 1.539 0.889 4.407", "Si 3.079 1.777 5.034", "C 3.079 1.777 6.922", "Si 1.539 2.666 7.553", "C 1.539 2.666 9.447", "Si 3.079 1.777 10.072", "C 3.079 1.777 11.960", "Si 1.539 0.889 12.587", "C 1.539 0.889 14.475", "Si 1.539 2.666 15.107", "C 1.539 2.666 17.001", "Si 1.539 0.889 17.625", "C 1.539 0.889 19.513", "Si 3.079 1.777 20.145", "C 3.079 1.777 22.039", "Si 1.539 0.889 22.664", "C 1.539 0.889 24.552", "Si 1.539 2.666 25.179", "C 1.539 2.666 27.068", "Si 0.000 1.777 27.694", "C 0.000 1.777 29.582", "Si 1.539 0.889 30.214", "C 1.539 0.889 32.108", "Si 0.000 1.777 32.733", "C 0.000 1.777 34.621", "Si 1.539 2.666 35.248", "C 1.539 2.666 37.136", "Si 1.539 0.889 37.767", "C 1.539 0.889 39.661", "Si 1.539 2.666 40.286", "C 1.539 2.666 42.174", "Si 0.000 1.777 42.801", "C 0.000 1.777 44.689"]}, "run_times": ["r²SCAN relaxation of the perfect crystal, in the DFT code (12 atoms): 18 s on 8 vCPUs (AMD EPYC).", "r²SCAN relaxation of a fault, with single points of it and of the perfect crystal, in the DFT code (36 atoms): 70 s on 16 vCPUs (AMD EPYC).", "HSE06 single points on r²SCAN's structures, in the DFT code (36 atoms): 460 s on 16 vCPUs (Intel Xeon).", "PBEsol search for the perfect crystal's volume, in the DFT code (12 atoms): 4 s on 8 vCPUs (AMD EPYC).", "PBEsol single points on r²SCAN's structures, in the DFT code (36 atoms): 138 s on 16 vCPUs (Intel Xeon).", "LDA search for the perfect crystal's volume, in the DFT code (12 atoms): 7 s on 8 vCPUs (AMD EPYC).", "LDA single points on r²SCAN's structures, in the DFT code (36 atoms): 61 s on 16 vCPUs (Intel Xeon).", "TASK single points on r²SCAN's structures, in the DFT code (36 atoms): 117 s on 16 vCPUs (AMD EPYC)."]}